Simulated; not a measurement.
{"formula": "LiAg2InCl6", "space_group": "R3", "property": "band gap", "method": {"name": "HSE06, without phonons or spin–orbit coupling, but for the values that name the coupling", "program": "dft", "known_error": "In our tests on 80 compounds of Cu or Ag, HSE06 missed the measured gap by 0.35 eV on average, and was usually too narrow."}, "structure": {"cell": {"a": 6.699, "c": 17.528}, "sites": [["Li", "3a", 0, 0, 0], ["Ag", "3a", 0, 0, 0.2151], ["Ag", "3a", 0, 0, 0.726], ["In", "3a", 0, 0, 0.51], ["Cl", "9b", 0.0013, 0.377, 0.7642], ["Cl", "9b", 0.0154, 0.6365, 0.264]], "relaxed_in": "r²SCAN", "starting_structure": "a calculated one from the Alexandria database"}, "values": {"band_gap_eV": 3.59, "gap_type": "direct", "valence_top_at": "Γ", "conduction_bottom_at": "Γ", "least_direct_gap_eV": 3.59, "band_gap_with_spin_orbit_eV": 3.51}, "ground_state": {"method": "r²SCAN", "program": "dft", "energy_above_hull_meV_per_atom": 13, "band_gap_eV": 2.64, "magnetic_order": "none"}, "notes_on_the_results": {"notes": ["The gap with spin–orbit coupling is HSE06's, less the 0.08 eV that the coupling takes from the gap in r²SCAN on this structure."]}, "run_times": {"this_property": ["HSE06 single point with band energies (10 atoms, 50 k-points, bands at 3 k-points): 38 s on 16 vCPUs (Intel Xeon).", "r²SCAN+SOC single point with band energies (10 atoms, 50 k-points, with a search for the band edges over many further k-points): 56 s on 16 vCPUs (Intel Xeon).", "Together these used 25 vCPU-minutes.", "Of these, the runs added for a study of the band edges with spin–orbit coupling (methods run: r²SCAN+SOC) used 15 vCPU-minutes.", "A calculation may also rest on runs that weren't added for it."]}}